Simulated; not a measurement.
{"formula": "Mg4ZrN4", "space_group": "P-1", "property": "point defect", "of": {"defect": "interstitial Mg"}, "method": {"name": "r²SCAN supercell at one k-point, searched from several starting structures in PBEsol, corrected for its size, and set against HSE06's band edges", "program": "VASP 6.6.1, with our DFT code for the band edges and the permittivity, and pydefect 0.10.1 for the correction"}, "notes": ["Charges from +2 to 0 were calculated, in a supercell of 72 atoms whose images lie 10.4 Å apart. There, at one mean-value k-point, away from Γ, VASP relaxed nine defect structures with PBEsol, and then, with r²SCAN, the best at each charge that the defect held. A relaxation stops, often at its first step in the second functional, once it is predicted to gain under 4 meV more in the first or 8 meV in the second, and that gain is counted. One that runs out of steps may have up to 50 meV left. The size correction (after Kumagai and Oba) uses a static permittivity of 12.3 to 16.7 by axis.", "Aligned by the mean electrostatic potential, HSE06's valence-band top lies 0.59 eV below r²SCAN's, and its conduction-band bottom 0.04 eV below r²SCAN's, whose gap is 1.85 eV with the supercell's settings. Unless it is said below, a deep level stays put while those edges move, so its depth changes by that edge's shift.", "Only its likeliest places were calculated, so a lower one may have been missed. Only the nearest neighbours are listed, so longer bonds may be left out. HSE06 often makes so wide a gap too narrow, by a few tenths of an eV or, in the widest, by over 2 eV, so levels may lie further from one edge or both than is given, and one just inside the true gap may be missed. The edges' error also passes into the formation energies of charged states, and of those with a shallow or localised carrier.", "The remaining notes are on the crystal's structure and ground state.", "The gap in r²SCAN is typically 20 to 30% too narrow, by our tests."], "caution": "Some of these results are doubtful; see the notes after them.", "structure": {"cell": {"a": 5.596, "b": 5.639, "c": 8.385, "alpha": 70.53, "beta": 81.18, "gamma": 67.37}, "sites": [["Mg", "2i", 0.2175, 0.3341, 0.2824], ["Mg", "2i", 0.2402, 0.5535, 0.9287], ["Mg", "2i", 0.2445, 0.9963, 0.0808], ["Mg", "2i", 0.2572, 0.7359, 0.5003], ["Zr", "2i", 0.2306, 0.1092, 0.7172], ["N", "2i", 0.0056, 0.0846, 0.3043], ["N", "2i", 0.0219, 0.3168, 0.8826], ["N", "2i", 0.3465, 0.3388, 0.4947], ["N", "2i", 0.4952, 0.8009, 0.8993]], "relaxed_in": "r²SCAN", "starting_structure": "a calculated one from the Materials Project"}, "values": {"host_band_gap_eV": 2.41, "stable_charges": [2, 1, 0], "further_charges_may_be_stable": true, "transition_levels": [{"charges": "+2/+1", "above_valence_band_eV": 2.08, "below_conduction_band_eV": 0.33}, {"charges": "+1/0", "above_valence_band_eV": null, "below_conduction_band_eV": null}], "formation_energy_with_fermi_level_at_valence_band_top_eV": {"+2": -1.07, "+1": 1.0, "0": null}, "formation_energy_with_fermi_level_in_mid_gap_eV": 1.33, "growth_for_these_energies": {"favours_the_defect": "most", "chemical_potentials_from_elements_at_0_K_eV": {"Mg": 0.0}, "in_equilibrium_with": ["the phases into which the crystal would decompose, in its place", "elemental Mg"]}, "opposite_growth": {"chemical_potentials_from_elements_at_0_K_eV": {"Mg": -0.85}, "in_equilibrium_with": ["the phases into which the crystal would decompose, in its place", "N₂ gas at 1000 K and 1 bar", "solid Mg₃N₂ from the Materials Project"], "adds_to_formation_energy_eV": 0.85}, "unpaired_electrons": {"+2": 0, "+1": 1}, "capture_of_a_carrier": {"charge_before": 1, "captures": "hole", "zero_phonon_line_eV": 2.08, "relaxation_energy_eV": 0.73, "mean_phonon_energy_meV": 53, "huang_rhys_factor": 13.9, "classical_barrier_to_nonradiative_capture_eV": 0.62, "emission_peak_if_radiative_eV": 1.34, "emission_width_at_300_K_eV": 0.53}}, "ground_state": {"method": "r²SCAN", "program": "our DFT code", "energy_above_hull_meV_per_atom": 115, "magnetic_order": "none"}, "notes_on_the_results": {"notes": ["The level (+1/0) isn't given: a further electron may well be held like the one before it, but this method can't show how deeply. It isn't known whether the defect can turn negative.", "At a charge of +2, it has 4 N at 2.05 to 2.36 Å and 1 Mg at 2.40 Å, and one Mg atom has moved 1.1 Å away from it. At a charge of +1, with one unpaired electron and 43% of the atoms' spin on one Mg and three N, it has 3 N at 2.07 to 2.13 Å and 1 Mg at 2.37 Å, and one Mg atom has moved 1.2 Å away from it.", "At a charge of 0 it or the atoms near it can rearrange, but the best such structure that was found misses being stable by 0.25 eV where it comes nearest: it has 3 N at 2.02 to 2.38 Å and 2 Mg at 2.28 to 2.45 Å.", "These energies put the crystal 115 meV per atom above its competing phases of other formulas, so it is taken as level with them, which narrows the chemical potentials' range or fixes them.", "At a charge of +1 the defect can capture a hole from the valence-band top, which frees 2.08 eV. The atoms then move, by 3.0 amu^½ Å in mass-weighted distance, and give 0.73 eV to phonons, so the emission peaks at 1.34 eV. Of that relaxation, 0.23 eV is the correction for the cell's size, mostly for the ions' polarisation beyond it. The motion and its forces are only those within the cell. By the forces that set off that motion, the phonons' mean energy is 53 meV, and so the Huang–Rhys factor is 14. That makes the band 0.46 eV wide at half its height in the cold, and 0.53 eV at 300 K. The two states' parabolas cross 0.62 eV up, which is the classical barrier to capture without light. Any error in HSE06's gap passes into these energies. Stiff modes rule the phonons' mean energy, so the Huang–Rhys factor is a lower bound. The hole is taken from its band's edge, though by this method it first traps itself in this crystal, by 0.36 eV, which would lower the zero-phonon line by as much. In our tests in GaN, this method's emission peaks were 0.15 to 0.9 eV too low.", "These further numbers aren't settled. By r²SCAN's own states, at +2, +1 and 0, (+1/0) lies 0.23 eV inside the conduction band.", "These numbers aren't settled, and are only for information. With the Fermi level at the valence-band top, the formation energy came out at 3.38 eV or less at a charge of 0. A bound isn't a run's energy, but that of the next charge with a weakly bound carrier added.", "N₂ is taken as no richer than at 1000 K and 1 bar, and all else is at 0 K. With the Fermi level less than 0.54 eV above the valence-band top its energy is below zero, so it would form until it had pushed the Fermi level back. No growth is in equilibrium with so unstable a crystal. Its own atoms' chemical potentials are on average 0.12 eV higher than those that are used, and one element's may be many times that, which would shift the formation energies, but not the levels."], "on_the_method": {"known_error": "This sort of defect wasn't checked systematically, but donors' levels deeper than 0.1 eV were 0.4 eV from measured ones on average, and anion vacancies' 0.6 eV; formation energies were 0.5 eV off for Schottky and Frenkel pairs, nearly all in halides, and a like calculation of neutral oxygen vacancies was 0.8 eV off."}}, "run_times": {"this_property": ["Our DFT code, r²SCAN single point (18 atoms, 48 k-points): 8 s on 4 vCPUs (AMD EPYC 9R45).", "Our DFT code, HSE06 single point with band energies (18 atoms, 48 k-points, bands at 2 k-points): 1.9 min on 16 vCPUs (AMD EPYC).", "Our DFT code, r²SCAN single point with band energies (18 atoms, 90 k-points, bands at 4 k-points): 8 s on 16 vCPUs (AMD EPYC).", "Our DFT code, r²SCAN DFPT Γ-point phonons, permittivity and Born charges with their ground state (18 atoms, 75 k-points, further k-points of its own for the field's response): 71 s on 16 vCPUs (AMD EPYC).", "pydefect, finite-size charge corrections, 10 runs: 2 to 3 s each on 4 vCPUs, summing to 22 s.", "Its runs, timed or not, include those on the perfect crystal, and any on an element, but not those behind its hull of competing phases."]}}